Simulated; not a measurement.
{"formula": "Ta13Sn3", "space_group": "Amm2", "property": "Bader charges", "method": {"name": "r²SCAN, with Bader's analysis of the density", "program": "our DFT code", "known_error": "In our tests on over 100 crystals, our DFT code's and VASP's mean charges of an element differed by 0.01 e in the median, and by about 0.3 e at most, in perchlorates, where our DFT code's match a calculation with all the electrons."}, "notes": ["Sites are numbered by element in the order of the structure's list, and are given only where an element's atoms differ by 0.05 e or more.", "A Bader charge is not an oxidation state: in a salt it's usually smaller, and in an alloy it also counts how the atoms share the space.", "Our own script averages the atoms' charges, and gives any maximum of the density on a bond between two like atoms of a non-metal or metalloid to those atoms.", "Electrons between the atoms, as in an electride, count as an atom's unless the density has a maximum there.", "The values leave out spin–orbit coupling."], "structure": {"cell": {"a": 6.906, "b": 9.202, "c": 9.404}, "sites": [["Ta", "2a", 0, 0, 0], ["Ta", "2a", 0, 0, 0.4897], ["Ta", "2b", 0.5, 0, 0.4943], ["Ta", "4c", 0.2445, 0, 0.2521], ["Ta", "4d", 0, 0.2449, 0.2518], ["Ta", "4e", 0.5, 0.2462, 0.2525], ["Ta", "8f", 0.2473, 0.2485, 0.4973], ["Sn", "2b", 0.5, 0, 0.0151], ["Sn", "4c", 0.2453, 0, 0.7382]], "relaxed_in": "r²SCAN", "starting_structure": "a calculated one from the Alexandria database"}, "values": {"mean_charges_e": {"Ta": 0.17, "Sn": -0.72}, "charges_of_unlike_sites_e": {"Ta1": 0.13, "Ta2": 0.06, "Ta3": 0.22, "Ta4": 0.13, "Ta5": 0.21, "Ta6": 0.15, "Ta7": 0.19, "Sn1": -0.65, "Sn2": -0.75}, "mean_basin_volumes_Å3": {"Ta": 18.0, "Sn": 21.8}}, "ground_state": {"method": "r²SCAN", "program": "our DFT code", "energy_above_hull_meV_per_atom": 93, "magnetic_order": "none"}, "notes_on_the_results": {"notes": ["The remaining notes are on the crystal's structure and ground state.", "The crystal lies 93 meV per atom above another structure of this formula, one from our own calculations in space group Pmmm."]}, "run_times": {"this_property": ["Our DFT code, r²SCAN single point with Bader charges (16 atoms, 288 k-points): 1.7 min on 16 vCPUs (Intel Xeon)."]}}